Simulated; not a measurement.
{"formula": "C17H18N2O", "space_group": "P2_1", "property": "spin–orbit splittings at the band edges", "method": {"name": "r²SCAN with spin–orbit coupling", "program": "dft", "known_error": "In our tests on 11 semiconductors with no atom heavier than tellurium, r²SCAN's split-off energies were typically 5% under the measured ones (in Carrier and Wei, arXiv:cond-mat/0403409), while its gaps are usually too narrow, and its spin splittings have had only one test against measurement (Sakano et al., arXiv:1205.3005)."}, "notes": ["The bands, and so the gap, were made self-consistent with spin–orbit coupling, with no atom moved.", "Coordinates of k are in the reciprocal axes of the conventional cell.", "The remaining notes are on the crystal's structure and ground state.", "In a crystal of molecules, the gap in r²SCAN+rVV10 was typically 35 to 45% narrower than by G₀W₀ in our tests."], "values": {"r²SCAN_gap_without_the_coupling_eV": 4.05, "r²SCAN_gap_with_the_coupling_eV": 4.05, "valence_top_at": "near k = (0.17, 0, 0.08)", "conduction_bottom_at": "near k = (0.5, 0.17, 0)", "valence_spin_splitting_meV": 0, "valence_spin_splitting_coefficient_α_eV_Å": "under 0.05", "conduction_spin_splitting_meV": 0, "conduction_spin_splitting_coefficient_α_eV_Å": "under 0.05"}, "structure": {"cell": {"a": 8.869, "b": 8.351, "c": 9.739, "beta": 112.91}, "sites": [["C", "2a", 0.0109, 0, 0.3199], ["C", "2a", 0.0773, 0.0845, 0.9951], ["C", "2a", 0.1107, 0.047, 0.483], ["C", "2a", 0.1488, 0.5863, 0.7537], ["C", "2a", 0.1506, 0.7509, 0.779], ["C", "2a", 0.2681, 0.6858, 0.4406], ["C", "2a", 0.2665, 0.5208, 0.4181], ["C", "2a", 0.288, 0.9719, 0.3536], ["C", "2a", 0.292, 0.0356, 0.5022], ["C", "2a", 0.2964, 0.7916, 0.342], ["C", "2a", 0.291, 0.4581, 0.2961], ["C", "2a", 0.2967, 0.5044, 0.7952], ["C", "2a", 0.2979, 0.8329, 0.8423], ["C", "2a", 0.3197, 0.5626, 0.1976], ["C", "2a", 0.3241, 0.7265, 0.2214], ["C", "2a", 0.4441, 0.5865, 0.8595], ["C", "2a", 0.4455, 0.7504, 0.8833], ["H", "2a", 0.0055, 0.8839, 0.0725], ["H", "2a", 0.014, 0.3701, 0.6874], ["H", "2a", 0.0175, 0.0284, 0.8848], ["H", "2a", 0.0345, 0.8131, 0.7486], ["H", "2a", 0.0792, 0.1689, 0.5028], ["H", "2a", 0.0821, 0.9684, 0.559], ["H", "2a", 0.2482, 0.7307, 0.5367], ["H", "2a", 0.2455, 0.4413, 0.497], ["H", "2a", 0.2845, 0.3301, 0.2756], ["H", "2a", 0.2961, 0.3757, 0.7783], ["H", "2a", 0.2981, 0.9614, 0.8593], ["H", "2a", 0.3494, 0.1535, 0.523], ["H", "2a", 0.3367, 0.5173, 0.1004], ["H", "2a", 0.3473, 0.8053, 0.1434], ["H", "2a", 0.3646, 0.9595, 0.5951], ["H", "2a", 0.3829, 0.0265, 0.3235], ["H", "2a", 0.4383, 0.3114, 0.0661], ["H", "2a", 0.4407, 0.0231, 0.1078], ["O", "2a", 0.1419, 0.2175, 0.0119], ["N", "2a", 0.0707, 0.9887, 0.1029], ["N", "2a", 0.127, 0.0393, 0.2508]], "relaxed_in": "r²SCAN+rVV10", "starting_structure": "a measured one from the Crystallography Open Database"}, "ground_state": {"method": "r²SCAN+rVV10", "program": "dft", "energy_above_hull_meV_per_atom": 181, "magnetic_order": "none"}, "notes_on_the_results": {"notes": ["Without the coupling, neither edge is a threefold level that lies clear of the other bands, so no split-off energy is given.", "Spins at the valence edge: the band's two branches lie within 1 meV of each other. Near Γ they have no splitting that is linear in k, or one with a coefficient under 0.05 eV Å.", "Spins at the conduction edge: the band's two branches lie within 1 meV of each other. Near the zone-boundary point k = (0.5, 0, 0) they have no splitting that is linear in k, or one with a coefficient under 0.05 eV Å."]}, "run_times": {"this_property": ["r²SCAN single point, 2 runs (76 atoms): 19 s (16 k-points) and 28 s (60 k-points) on 16 vCPUs (Intel Xeon).", "r²SCAN single point with band energies, 3 runs (76 atoms, 16 k-points): from 18 s (bands at 14 k-points) to 2.7 min (bands at 76 k-points) on 16 vCPUs (Intel Xeon), summing to 3.8 min.", "r²SCAN+SOC single point with band energies (76 atoms, 16 k-points, with a search for the band edges over many further k-points): 6.3 min on 16 vCPUs (Intel Xeon).", "Together these used 2.9 vCPU-hours."]}}